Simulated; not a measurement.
{"film": "amorphous InGaZnO₄ (cooled at 3 K/ps)", "defect": "one added H", "method": "Plane-wave PAW DFT in VASP 6.6.1, with the potentials In_d, Ga_d_GW, Zn, O and H, at 450 eV, in a periodic amorphous cell of about 72 metal atoms, made self-consistent at the one k-point (¼, ¼, ¼). Each run begins with a rough one in PBEsol, which in a charged cell gives a BRMIX warning, as it starts from neutral atoms. Every run is a single point at a structure that r²SCAN relaxed in our DFT code, in a cell that a learned potential had quenched. A defect's structure is a minimum from a search about one site. It needn't be the lowest there, nor its charge the stable one. The cell has one defect for about 100 O, and a uniform background cancels any charge. Its O are matched to the perfect film's by the least movement, which also names any vacant site, and a distance from the defect is from the nearest of that site and its H. r²SCAN and LAK are meta-GGAs, and HSE06 is a screened hybrid. A quadrupole coupling, as NMR sees it, is C_Q = eQV_zz/h, where V_zz is the largest principal value in size of the electric field gradient at the nucleus, with the atoms at rest and no spin. η is that tensor's asymmetry, from 0 to 1, and near 1 the sign of C_Q means little. Q is 2.85783 for ²H, −25.58 for ¹⁷O, 772 for ¹¹⁵In, 107 for ⁷¹Ga and 122 for ⁶⁷Zn, in mb (Pyykkö, Mol. Phys. 116, 1328, 2018), the last good to 8%. The cores are frozen, so their polarisation is left out. The atoms described are any H, any hydroxyl's O, the nearest metal to any H on metal and, where electrons are trapped, the nearby metal or pair of metals whose spheres gain most s electrons in r²SCAN. Beside an H, those must also match the metals that hold the electrons in our DFT code. If that leaves no O or no metal, the most changed one is added, which is that within 4 Å whose 1s level the defect moves most, up or down. In, Ga and Zn count as bonded to O within 2.65, 2.35 and 2.5 Å, and to H within 2.45, 2.2 and 2.25, and H to O within 1.3.", "film's_making": "The film is modelled by 8 cubic, periodic and stoichiometric cells of 168 atoms, with no surface and no hydrogen of their own. A learned potential cooled each from a melt, at 3 K/ps from 1,900 to 700 K, at no pressure. r²SCAN relaxed the cells to zero pressure, though a cube keeps a shear stress of about 1 GPa, and aged them: it put a vacancy (neutral, and +2) or a proton at each O, or a hydride beside each metal atom, relaxed, undid that and relaxed again, and kept any form that was over 0.04 eV lower with no O–O or metal–metal bond. A wider search can still find lower ones. A sputtered or ALD film isn't made so, and its structure may differ.", "known_errors": "Against PySCF's r²SCAN with all electrons in 11 small molecules, the gradients at In, Ga and Zn were on average 10 to 12% too small with the usual potentials, and 2 to 4% with semicore ones, which free the next s and p shells. With either they were about 4% too small at O, and 3% too large at H. In four cells of amorphous InGaZnO₄, semicore potentials raised In's by 10%, Ga's by 9% and Zn's by 4%. No value here is corrected for that. In five defects' cells with the usual potentials, a cutoff of 600 eV or four k-points moved an element's in r²SCAN by under 1% on average. No larger cell was tried, and no second code has repeated a film.", "lab_check": "Against seven measured couplings of Zn, Ga and O in crystalline oxides and hydroxides, r²SCAN's median miss was 20%, which misses our bar of 15%, LAK's 20% and HSE06's 18%. r²SCAN's were 20 to 26% too small at three Ga, 43% at the one Zn, and up to 17% too large at three O. With semicore potentials, which we tried afterwards, its median miss was 18%. We found none at In or H, or in a film.", "series": "Quadrupole couplings: added H atoms in amorphous InGaZnO₄ (cooled at 3 K/ps)", "cell": {"name": "cell 8, site 156", "atoms_with_no_defect": "In24 Ga24 Zn24 O96", "side_Å": 12.8, "film's_density_g/cm³": 5.88}, "charge": "+1", "hydrogen_is": "a hydroxyl", "atoms_within_4_Å_of_the_defect_or_described_below,_by_their_numbers_in_this_cell,_xyz_in_Å": "H 168: 0.00 0.00 0.00; O 156: 0.49 -0.30 0.78; O 118: -0.33 1.83 -1.20; O 85: -2.35 -0.18 0.32; Zn 69: 1.21 1.42 1.56; In 2: 0.71 0.40 -2.50; In 18: 1.40 -2.22 0.48; In 9: -1.92 1.99 0.19; In 21: -1.41 -0.99 2.18; O 101: 1.73 -1.43 -1.68; Ga 32: -2.44 -0.76 -1.46; O 112: -1.10 -0.58 -2.69; O 131: -0.52 2.28 1.82; O 143: -0.80 -2.81 0.92; O 84: 2.50 1.09 -1.58; O 83: -0.10 0.07 3.55; Ga 36: 3.42 -0.53 -1.14; O 103: 1.88 3.10 0.83; O 126: 2.63 0.52 2.69; Ga 43: 2.53 2.77 -0.84; O 114: 1.84 -2.22 2.61", "nuclei": [{"nucleus": "²H of atom 168", "is": "a hydroxyl's H", "neighbours_(and_how_many_O_each_metal_has)": "nearest O at 0.969 and 2.21 Å; its O has Zn at 2.02 Å (4 O), In at 2.15 Å (6 O), In at 2.46 Å (6 O)", "C_Q_MHz": {"r²SCAN": 0.289, "LAK": 0.289, "HSE06": 0.29}, "η": {"r²SCAN": 0.04, "LAK": 0.04, "HSE06": 0.04}}, {"nucleus": "¹⁷O of atom 156", "is": "a hydroxyl's O", "neighbours_(and_how_many_O_each_metal_has)": "Zn at 2.02 Å (4 O), In at 2.15 Å (6 O), In at 2.46 Å (6 O); H at 0.969 Å", "from_the_defect_Å": 0.97, "in_the_perfect_film": "Zn at 1.97 Å (4 O), In at 2.10 Å (6 O), In at 2.27 Å (5 O), In at 2.45 Å (6 O)", "moved_from_there_Å": 0.23, "in_the_perfect_film_in_r²SCAN": {"C_Q_MHz": 1.81, "η": 0.92}, "C_Q_MHz": {"r²SCAN": -6.12, "LAK": -6.45, "HSE06": -6.11}, "η": {"r²SCAN": 0.44, "LAK": 0.38, "HSE06": 0.46}}, {"nucleus": "¹¹⁵In of atom 2", "is": "the most changed metal within 4 Å", "neighbours": "O at 2.07, 2.13, 2.19, 2.22, 2.25 and 2.36 Å; nearest metal Ga at 3.17 Å", "from_the_defect_Å": 2.63, "in_the_perfect_film": "O at 2.05, 2.10, 2.11, 2.15 and 2.27 Å; nearest metal Ga at 3.08 Å", "moved_from_there_Å": 0.89, "in_the_perfect_film_in_r²SCAN": {"C_Q_MHz": 384, "η": 0.26}, "C_Q_MHz": {"r²SCAN": -213, "LAK": -212, "HSE06": -223}, "η": {"r²SCAN": 0.93, "LAK": 0.93, "HSE06": 0.93}}], "other_atoms_within_4_Å": {"columns": "the atom (and its neighbours), its distance from the defect in Å, C_Q in MHz in the perfect film in r²SCAN, the same here in r²SCAN, LAK and HSE06, and η here in r²SCAN", "rows": ["O 118 (In3) 2.21 2.96 4.26 3.96 4.49 0.31", "O 85 (In3Ga) 2.38 -3.19 -3.59 -3.44 -3.70 0.06", "Zn 69 (4 O) 2.43 24.8 27.9 28.4 28.1 0.22", "In 18 (6 O) 2.66 -225 -178 -176 -186 0.23", "In 9 (6 O) 2.77 -241 -204 -203 -217 0.24", "In 21 (6 O) 2.78 -130 -130 -129 -136 0.35", "O 101 (In2Ga2) 2.80 -1.77 -1.47 -1.44 -1.54 0.18", "Ga 32 (4 O) 2.94 8.6 -9.8 -9.9 -10.4 0.80", "O 112 (InGaZn) 2.96 5.63 5.41 5.02 5.62 0.74", "O 131 (In2Zn2) 2.96 -2.55 -2.68 -2.51 -2.90 0.26", "O 143 (In2GaZn) 3.06 -2.85 -2.68 -2.57 -2.83 0.55", "O 84 (InGa2) 3.15 -3.97 4.39 4.11 4.56 0.69", "O 83 (In2Ga) 3.55 5.71 5.87 5.58 6.05 0.28", "Ga 36 (5 O) 3.65 12.0 16.3 16.4 16.8 0.19", "O 103 (GaZn3) 3.72 3.05 3.24 3.10 3.36 0.50", "O 126 (Ga2Zn) 3.80 2.55 2.60 2.39 2.70 0.93", "Ga 43 (4 O) 3.84 11.9 -13.2 -13.3 -13.8 0.57", "O 114 (In2Ga) 3.89 5.45 5.63 5.25 5.86 0.04"]}, "run_times": ["r²SCAN ground state, with core levels and field gradients, in VASP, 2 runs (168 to 169 atoms): 616 to 799 s each on 16 vCPUs (AMD EPYC, Intel Xeon).", "LAK ground state, with core levels and field gradients, in VASP (169 atoms): 586 s on 16 vCPUs (AMD EPYC).", "HSE06 ground state, with core levels and field gradients, in VASP (169 atoms): 3,978 s on 16 vCPUs (AMD EPYC)."]}